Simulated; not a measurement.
{"formula": "Ca5Pd4Zn", "space_group": "P4/mmm", "property": "electric field gradients and quadrupole couplings", "method": {"name": "r²SCAN", "program": "our DFT code", "known_error": "In our tests on 74 crystals, 83 quadrupole couplings of various elements lay typically 10% from the measured ones, and within 25% four times in five, though small ones can be far off."}, "notes": ["The gradients are for atoms at rest. Vzz is the tensor's principal value of largest size. A coupling is the size of eQVzz/h, for the isotope's tabulated quadrupole moment Q (Stone, IAEA, INDC(NDS)-0833, 2021). A site's number counts its element's sites in the structure's order."], "caution": "Some of these results are doubtful; see the notes after them.", "structure": {"cell": {"a": 3.55, "c": 17.478}, "sites": [["Ca", "1a", 0, 0, 0], ["Ca", "2g", 0, 0, 0.1957], ["Ca", "2g", 0, 0, 0.392], ["Pd", "2h", 0.5, 0.5, 0.0986], ["Pd", "2h", 0.5, 0.5, 0.2943], ["Zn", "1d", 0.5, 0.5, 0.5]], "relaxed_in": "r²SCAN", "starting_structure": "a calculated one from the Alexandria database"}, "values": {"sites": {"Ca1": {"Vzz_1e21_V_per_m2": 0.57, "asymmetry": 0.0, "isotope": "43Ca", "quadrupole_coupling_size_MHz": 0.561, "highest_NQR_line_MHz": 0.12}, "Ca2": {"Vzz_1e21_V_per_m2": 0.75, "asymmetry": 0.0, "isotope": "43Ca", "quadrupole_coupling_size_MHz": 0.744, "highest_NQR_line_MHz": 0.159}, "Ca3": {"Vzz_1e21_V_per_m2": -0.09, "asymmetry": 0.0, "isotope": "43Ca", "quadrupole_coupling_size_MHz": 0.091, "highest_NQR_line_MHz": 0.019}, "Pd1": {"Vzz_1e21_V_per_m2": -0.74, "asymmetry": 0.0, "isotope": "105Pd", "quadrupole_coupling_size_MHz": 11.8, "highest_NQR_line_MHz": 3.53}, "Pd2": {"Vzz_1e21_V_per_m2": -1.5, "asymmetry": 0.0, "isotope": "105Pd", "quadrupole_coupling_size_MHz": 24.0, "highest_NQR_line_MHz": 7.2}, "Zn": {"Vzz_1e21_V_per_m2": 2.63, "asymmetry": 0.0, "Vzz_axis": "along c", "isotope": "67Zn", "quadrupole_coupling_size_MHz": 7.77, "highest_NQR_line_MHz": 2.33}}}, "ground_state": {"method": "r²SCAN", "program": "our DFT code", "energy_above_hull_meV_per_atom": 80, "magnetic_order": "none"}, "notes_on_the_results": {"notes": ["The gradient at Pd1 and Pd2 is what is left of large parts that cancel. In our repeats of gradients over 0.3 × 10²¹ V/m² that passed our other checks, our DFT code's and VASP's sizes differed by over a quarter at 3 of 36 sites of Pd and 12 of 55 of Pt.", "At Ca1, Ca2, Ca3, Pd1 and Pd2, a coarser mesh of k-points may change the gradient by up to a quarter, or by 0.04 × 10²¹ V/m² where it is small."]}, "run_times": {"this_property": ["Our DFT code, r²SCAN single point with electric field gradients, 2 runs (10 atoms): 12 s (900 k-points) and 13 s (1,944 k-points) on 16 vCPUs (AMD EPYC)."]}}